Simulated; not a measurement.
{"material": "amorphous HfSiO₄", "defect": "Ga in place of Si", "method": "These results are calculated by density functional theory, in the hybrid HSE06 unless a key names another functional. The film is modelled by 6 periodic cells, with no surface, which were chosen from 8 for a low energy, a wide gap and few dangling bonds. First the learned potential PET-MAD-S 1.6 quenched them from the melt at about 70 K/ps, with springs to keep hot anions from pairing. r²SCAN then aged each by keeping whichever of over 100 local disturbances lowered it, and r²SCAN+rVV10 relaxed it to zero stress. Plain r²SCAN then relaxed its atoms once more. Each site is a random Si atom of a cell. The film only relaxes about the defect, and isn't melted or annealed with it, so an impurity that was there during growth may be bonded otherwise. Our plane-wave PAW DFT code relaxed each charge at fixed volume and spin, first in r²SCAN (500 eV) from distorted starts and from the neighbouring charges' structures, and then in HSE06 (450 eV) from the best of those, at Γ. Spin–orbit coupling and zero-point motion are left out. Charged cells have Kumagai and Oba's correction, and vertical levels that of Gake et al., both in our own code, with the film's dielectric constants from perturbation theory in r²SCAN, at Γ in one to three of its cells.", "known_error": "In our tests, mostly on vacancies, H and main-group guests in oxides and nitrides, a site's thermodynamic level in HSE06 moved by 0.05 eV in VASP at the same structures (root mean square), by 0.2 in a cell four times as large, and by 0.2 with 60% more starts, which moved a mean of six sites by 0.1. Most hardly moved, and a few by 1 eV or more. Those starts moved HSE06's vertical levels by 0.4 eV, and formation energies in both HSE06 and r²SCAN by 0.2, apart from two sites in Si₃N₄. Where we compared them, HSE06's gaps of such cells lay from about 1.5 eV under measured ones (SiO₂ and AlN) to about 1 over (Nb₂O₅), so whether a level near an edge is in a real film's gap isn't settled.", "check_against_measurements": "In HSE06, eleven vertical levels in amorphous oxides were 0.9 eV from measured absorption, photoemission and detrapping energies (root mean square), which misses our bar of 0.6, though an absorption also has the attraction that these leave out. The error in a change was 1.2 eV, against 2.1 for predicting none. HSE06's thermodynamic levels in two silicate glasses failed against redox potentials in melts: under 80% of pairs were in order, and changes were worse than predicting none. A melt compensates each charge and these cells don't, and the errors follow the defect's charge, by about 1 eV for each unit.", "definitions": "A level is the Fermi level at which two relaxed charges are equal in energy, whatever barrier lies between them. A vertical level keeps the atoms of its first charge, and has no attraction between electron and hole. Each method's edges are its own highest filled and lowest empty levels of the same cell with nothing added. They can be tail states, and they and the film's own traps can lie on the miscoordinated atoms that a fast quench leaves. U is the level at which a charge gains an electron less that at which it loses one. It is given only at sites where every carrier is on or beside the defect, and the spin on the Ga changes in both steps with no bond between anions made or broken, so its mean needn't be the difference of the mean levels. A carrier counts as spread if under about half of it lies in a sphere of 15 atoms' volume. So small a cell can't hold a shallow, hydrogen-like state. A state with no unpaired electron is spin-restricted. Each method has its own state of each charge, which is the lowest that it found, except that one with a spread carrier has to be 0.7 eV lower to count, and one with a carrier trapped elsewhere 0.5 eV. Charges that weren't tried can be lower, as the film itself can trap further carriers. A bond is any contact within 0.45 Å of the covalent radii's sum that no third atom bridges at over 80°. Formation energies have the Fermi level at the method's own valence edge, and exchange atoms with α-Ga and Si. They leave out what the glass itself gained, where undoing the defect shows a gain. If the Ga held all the change, its formal valence would be the charge plus 4. An atom's spin or share is that in its Voronoi cell.", "charges_tried": ["0", "−1", "−2", "−3"], "site": "6 of 6", "place_angstrom": [3.53, 7.18, 7.22], "bonds_of_the_Si_that_was_there_in_r2scan": "O at 1.60, O at 1.62, O at 1.62, O at 1.65 Å", "the_host_cells_atoms_by_number_of_bonds_in_r2scan": {"Hf": {"5": 3, "6": 12, "7": 3}, "O": {"2": 36, "3": 36}, "Si": {"4": 18}}, "structure_before_relaxing_made_from_the_r2scan_host": {"lattice_angstrom": [[11.503, -0.005, 0.246], [-0.005, 11.708, -0.087], [0.246, -0.087, 11.244]], "positions_angstrom": {"Hf1": [4.73, 9.12, 5.4], "Hf2": [11.22, 11.03, 1.56], "Hf3": [3.26, 10.63, 8.06], "Hf4": [6.1, 2.56, 10.02], "Hf5": [11.15, 4.14, 5.41], "Hf6": [0.31, 0.24, 9.45], "Hf7": [7.0, 9.18, 3.42], "Hf8": [7.96, 3.81, 1.02], "Hf9": [5.01, 0.48, 4.88], "Hf10": [8.44, 10.36, 5.98], "Hf11": [10.75, 2.57, 1.66], "Hf12": [3.76, 6.9, 3.51], "Hf13": [0.2, 5.58, 2.58], "Hf14": [6.19, 4.19, 4.73], "Hf15": [1.15, 3.53, 7.86], "Hf16": [9.31, 4.44, 9.1], "Hf17": [8.78, 1.14, 3.91], "Hf18": [2.84, 3.65, 4.81], "O19": [5.08, 11.12, 8.54], "O20": [7.39, 2.62, 5.31], "O21": [8.07, 10.08, 10.47], "O22": [9.92, 3.2, 11.4], "O23": [4.56, 1.51, 2.3], "O24": [4.51, 2.45, 4.93], "O25": [8.38, 10.76, 4.04], "O26": [1.13, 10.72, 4.95], "O27": [1.14, 11.14, 7.56], "O28": [5.47, 7.88, 3.83], "O29": [8.85, 7.53, 6.06], "O30": [4.18, 7.17, 1.52], "O31": [2.45, 2.82, 10.64], "O32": [10.13, 10.99, 9.15], "O33": [10.37, 10.15, 6.42], "O34": [10.85, 6.95, 7.58], "O35": [1.98, 6.53, 2.33], "O36": [0.61, 4.25, 0.92], "O37": [5.68, 4.45, 6.58], "O38": [0.27, 2.0, 8.65], "O39": [9.81, 2.66, 5.28], "O40": [4.0, 8.75, 7.37], "O41": [4.64, 1.43, 10.72], "O42": [2.02, 6.72, 7.61], "O43": [6.63, 2.12, 0.71], "O44": [2.31, 2.56, 3.18], "O45": [0.53, 8.11, 9.31], "O46": [8.84, 2.58, 2.45], "O47": [6.76, 9.24, 5.72], "O48": [8.51, 5.93, 8.13], "O49": [2.34, 0.88, 1.07], "O50": [6.34, 3.58, 2.67], "O51": [1.36, 5.11, 4.4], "O52": [9.48, 10.23, 1.32], "O53": [10.56, 0.79, 2.93], "O54": [6.78, 1.02, 3.3], "O55": [6.97, 9.44, 1.51], "O56": [10.72, 6.71, 1.57], "O57": [3.85, 10.98, 6.02], "O58": [3.78, 7.14, 5.62], "O59": [7.65, 5.52, 4.67], "O60": [10.01, 5.72, 10.44], "O61": [7.64, 3.94, 10.27], "O62": [2.98, 5.41, 11.24], "O63": [4.44, 6.16, 8.07], "O64": [8.8, 0.68, 6.1], "O65": [1.87, 8.01, 0.22], "O66": [6.29, 0.24, 6.39], "O67": [1.07, 8.8, 6.71], "O68": [2.98, 0.01, 3.55], "O69": [2.47, 0.39, 9.62], "O70": [3.12, 4.03, 7.05], "O71": [11.27, 0.98, 0.4], "O72": [0.74, 10.19, 10.8], "O73": [3.01, 9.03, 3.99], "O74": [6.84, 1.36, 8.74], "O75": [4.89, 3.74, 9.03], "O76": [7.73, 10.74, 7.99], "O77": [4.26, 5.01, 4.05], "O78": [1.16, 2.95, 5.82], "O79": [8.34, 5.67, 1.42], "O80": [8.46, 7.83, 3.58], "O81": [10.28, 5.95, 4.47], "O82": [1.17, 4.69, 9.47], "O83": [10.96, 4.36, 7.49], "O84": [5.42, 10.47, 3.91], "O85": [8.8, 7.98, 0.19], "O86": [8.98, 8.61, 8.41], "O87": [11.08, 3.72, 3.33], "O88": [8.7, 2.96, 7.78], "O89": [1.09, 10.15, 2.43], "O90": [2.82, 9.36, 9.46], "Si91": [2.98, 1.28, 2.51], "Si92": [8.6, 2.3, 6.36], "Si93": [1.56, 8.88, 10.3], "Si94": [0.46, 10.25, 6.33], "Si95": [6.07, 2.03, 2.23], "Si96": [6.41, 0.03, 7.99], "Si97": [2.75, 6.85, 0.89], "Si98": [9.26, 7.24, 7.6], "Si99": [3.07, 1.34, 10.81], "Si100": [0.71, 7.64, 7.78], "Si101": [1.84, 4.31, 10.87], "Si102": [9.43, 6.55, 0.59], "Si103": [4.55, 4.57, 7.71], "Si104": [8.79, 6.67, 4.64], "Si105": [8.82, 10.08, 9.07], "Si106": [8.27, 9.43, 0.6], "Si107": [2.06, 10.32, 3.7], "Ga108": [3.53, 7.18, 7.22]}}, "gap_in_hse06_ev": 5.85, "gap_in_r2scan_ev": 4.68, "levels": [{"charges": "0/−1", "above_valence_edge_in_hse06_ev": 0.76, "below_conduction_edge_in_hse06_ev": 5.09, "above_valence_edge_in_r2scan_ev": 0.11, "notes_on_hse06": ["Here the spin changes on the atoms beside the Ga, and hardly on the Ga itself."]}, {"charges": "−1/−2", "above_valence_edge_in_hse06_ev": 5.88, "below_conduction_edge_in_hse06_ev": -0.02, "above_valence_edge_in_r2scan_ev": 4.91, "notes_on_hse06": ["Here it lies above the conduction edge, so charge −2 is at best metastable."]}, {"charges": "−2/−3", "above_valence_edge_in_hse06_ev": 4.79, "below_conduction_edge_in_hse06_ev": 1.07, "above_valence_edge_in_r2scan_ev": 3.95}, {"charges": "−1/−3", "above_valence_edge_in_hse06_ev": 5.33, "below_conduction_edge_in_hse06_ev": 0.52, "above_valence_edge_in_r2scan_ev": 4.43}], "vertical_levels": [{"from_charge": "0", "to_charge": "−1", "above_valence_edge_in_hse06_ev": 2.45, "below_conduction_edge_in_hse06_ev": 3.4}, {"from_charge": "−2", "to_charge": "−1", "above_valence_edge_in_hse06_ev": 3.55, "below_conduction_edge_in_hse06_ev": 2.31}, {"from_charge": "−2", "to_charge": "−3", "above_valence_edge_in_hse06_ev": 6.61, "below_conduction_edge_in_hse06_ev": -0.75, "notes_on_hse06": ["Here it lies within the conduction band."]}, {"from_charge": "−3", "to_charge": "−2", "above_valence_edge_in_hse06_ev": 2.82, "below_conduction_edge_in_hse06_ev": 3.03}], "u_by_charge_in_hse06_ev": {"−2": -1.09}, "states_in_hse06": [{"charge": "0", "unpaired_electrons": 1, "carriers": "on or beside the defect", "lowest_of_the_charges_tried_at_fermi_levels": "below 0.76 eV", "formation_energy_in_r2scan_ev": 5.31, "bonds_of_the_added_Ga": "O at 1.77, O at 1.83, O at 1.84, O at 1.94 Å", "atoms_with_most_spin": [{"atom": "O58", "spin": 0.7, "from_the_added_atom_angstrom": 1.9, "bonds": "Ga at 1.94, Hf at 2.16, Hf at 2.36 Å"}, {"atom": "O77", "spin": 0.23, "from_the_added_atom_angstrom": 3.9, "bonds": "Hf at 2.06, Hf at 2.17, Hf at 2.27 Å"}], "other_minima": [{"uncorrected_energy_over_this_in_hse06_ev": -0.35, "unpaired_electrons": 1, "carriers": "some trapped elsewhere in the film"}, {"uncorrected_energy_over_this_in_hse06_ev": 0.07, "unpaired_electrons": 1, "carriers": "some trapped elsewhere in the film"}], "unpaired_electrons_tried_in_either_method": [1], "starts": {"HSE06": 4, "r²SCAN": 9}, "largest_force_ev_per_angstrom": 0.027, "relaxed_positions_of_atoms_that_moved_over_0.15_angstrom": {"Hf4": [6.15, 2.42, 10.09], "Hf9": [5.05, 0.6, 5.0], "Hf10": [8.56, 10.27, 5.93], "Hf12": [3.75, 7.07, 3.4], "Hf16": [9.17, 4.49, 8.99], "O19": [5.18, 11.0, 8.6], "O27": [1.22, 10.98, 7.6], "O29": [8.83, 7.68, 6.02], "O38": [0.48, 1.98, 8.56], "O41": [4.69, 1.3, 10.82], "O42": [1.78, 6.38, 7.58], "O48": [8.36, 5.98, 8.02], "O60": [9.87, 5.72, 10.38], "O63": [4.4, 5.89, 8.45], "O66": [6.21, 0.52, 6.59], "O67": [1.07, 8.64, 6.66], "O74": [7.06, 1.11, 9.06], "O75": [4.96, 3.34, 8.87], "O77": [4.23, 5.21, 4.16], "O82": [1.12, 4.58, 9.61], "O90": [2.83, 9.2, 9.38], "Si100": [0.63, 7.48, 7.73], "Ga108": [3.48, 7.04, 7.48]}}, {"charge": "−1", "unpaired_electrons": 0, "lowest_of_the_charges_tried_at_fermi_levels": "above 0.76 eV and below 5.33 eV", "formation_energy_in_r2scan_ev": 5.42, "correction_included_in_hse06_ev": 0.13, "bonds_of_the_added_Ga": "O at 1.79, O at 1.84, O at 1.85, O at 1.86 Å", "unpaired_electrons_tried_in_either_method": [0], "starts": {"HSE06": 1, "r²SCAN": 9}, "largest_force_ev_per_angstrom": 0.037, "relaxed_positions_of_atoms_that_moved_over_0.15_angstrom": {"Hf4": [6.15, 2.42, 10.06], "Hf16": [9.2, 4.48, 9.01], "O27": [1.2, 11.0, 7.6], "O31": [2.56, 2.8, 10.74], "O38": [0.46, 2.0, 8.57], "O42": [1.8, 6.38, 7.55], "O48": [8.39, 5.97, 8.05], "O63": [4.41, 5.91, 8.37], "O66": [6.21, 0.46, 6.55], "O67": [1.09, 8.66, 6.69], "O74": [7.07, 1.14, 8.99], "O75": [4.95, 3.38, 8.86], "O82": [1.14, 4.59, 9.6], "Si100": [0.67, 7.48, 7.74], "Ga108": [3.51, 7.07, 7.35]}}, {"charge": "−2", "unpaired_electrons": 1, "carriers": "on or beside the defect", "formation_energy_in_r2scan_ev": 10.33, "correction_included_in_hse06_ev": 0.55, "bonds_of_the_added_Ga": "O at 1.81, O at 1.91, O at 1.96 Å", "atoms_with_most_spin": [{"atom": "Ga108", "spin": 0.45}, {"atom": "O42", "spin": 0.12, "from_the_added_atom_angstrom": 2.4, "bonds": "Si at 1.61, Hf at 2.15 Å"}], "other_minima": [{"uncorrected_energy_over_this_in_hse06_ev": -0.3, "unpaired_electrons": 1, "carriers": "some trapped elsewhere in the film"}], "unpaired_electrons_tried_in_either_method": [1], "starts": {"HSE06": 2, "r²SCAN": 15}, "largest_force_ev_per_angstrom": 0.045, "relaxed_positions_of_atoms_that_moved_over_0.15_angstrom": {"Hf3": [3.41, 10.6, 8.11], "Hf6": [0.39, 0.32, 9.33], "Hf15": [1.15, 3.84, 7.82], "Hf16": [9.12, 4.54, 8.91], "O19": [5.16, 11.25, 8.66], "O27": [1.22, 10.86, 7.62], "O31": [2.61, 2.8, 10.83], "O34": [10.66, 6.92, 7.73], "O36": [0.68, 4.19, 1.04], "O38": [0.48, 2.04, 8.53], "O40": [4.34, 8.94, 7.43], "O41": [4.7, 1.31, 10.82], "O42": [1.44, 5.9, 7.26], "O45": [0.75, 7.89, 9.19], "O48": [8.26, 6.07, 8.05], "O58": [3.77, 7.29, 5.62], "O60": [9.84, 5.68, 10.36], "O63": [4.33, 5.9, 8.34], "O66": [6.19, 0.54, 6.54], "O67": [0.99, 8.49, 6.57], "O70": [3.14, 3.86, 7.0], "O72": [0.72, 10.06, 10.7], "O74": [7.11, 1.21, 9.0], "O75": [4.95, 3.4, 8.87], "O82": [1.2, 4.58, 9.65], "O83": [10.72, 4.3, 7.5], "O88": [8.46, 3.0, 7.69], "Si94": [0.53, 10.03, 6.37], "Si100": [0.73, 7.28, 7.67], "Si101": [1.93, 4.25, 11.0], "Ga108": [3.42, 7.21, 7.49]}}, {"charge": "−3", "unpaired_electrons": 0, "carriers": "on or beside the defect", "lowest_of_the_charges_tried_at_fermi_levels": "above 5.33 eV", "formation_energy_in_r2scan_ev": 14.29, "correction_included_in_hse06_ev": 1.25, "bonds_of_the_added_Ga": "O at 1.83, O at 1.98, O at 1.99, Si at 2.41 Å", "other_minima": [{"uncorrected_energy_over_this_in_hse06_ev": 0.23, "unpaired_electrons": 0}], "unpaired_electrons_tried_in_either_method": [0, 2], "starts": {"HSE06": 2, "r²SCAN": 29}, "largest_force_ev_per_angstrom": 0.029, "relaxed_positions_of_atoms_that_moved_over_0.15_angstrom": {"Hf5": [11.2, 4.37, 5.54], "Hf10": [8.41, 10.54, 5.98], "Hf15": [1.13, 3.69, 7.79], "Hf16": [9.13, 4.64, 8.89], "O20": [7.31, 2.68, 5.16], "O26": [1.13, 10.51, 5.02], "O27": [1.14, 10.71, 7.61], "O34": [10.56, 6.66, 7.93], "O37": [5.61, 4.55, 6.48], "O38": [0.57, 1.9, 8.51], "O39": [9.73, 2.96, 5.33], "O40": [4.2, 8.9, 7.36], "O42": [0.95, 5.59, 6.75], "O45": [0.62, 7.84, 9.11], "O48": [8.13, 6.15, 8.15], "O51": [1.4, 5.09, 4.22], "O58": [3.72, 7.28, 5.52], "O60": [9.81, 5.62, 10.48], "O62": [3.08, 5.33, 11.34], "O63": [4.27, 6.01, 8.22], "O64": [8.79, 0.88, 6.08], "O65": [1.81, 7.88, 0.1], "O67": [0.53, 8.36, 6.44], "O70": [3.13, 3.89, 6.97], "O72": [0.66, 10.0, 10.69], "O74": [7.01, 1.27, 8.89], "O75": [4.95, 3.55, 8.85], "O83": [10.66, 4.01, 7.65], "O88": [8.21, 3.22, 7.66], "Si92": [8.49, 2.51, 6.29], "Si93": [1.51, 8.7, 10.13], "Si94": [0.37, 9.95, 6.33], "Si100": [0.73, 7.1, 7.55], "Ga108": [3.14, 7.21, 7.41]}}]}